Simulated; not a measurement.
{"formula": "Ba3In2Sn3", "space_group": "Cmcm", "property": "band gap", "method": {"name": "HSE06, without phonons or spin–orbit coupling, but for the values that name the coupling", "program": "dft", "known_error": "In our tests HSE06 closed several narrow gaps, of up to 0.3 eV, and an optical one of 0.75 eV. A zero can also be false where the real crystal has a lower symmetry."}, "values": {"band_gap_eV": 0.0, "band_gap_with_spin_orbit_eV": 0.0}, "structure": {"cell": {"a": 5.024, "b": 13.225, "c": 16.904}, "sites": [["Ba", "4c", 0, 0.1566, 0.25], ["Ba", "8f", 0, 0.4319, 0.1063], ["In", "8f", 0, 0.2613, 0.5977], ["Sn", "4c", 0, 0.8624, 0.25], ["Sn", "8f", 0, 0.1316, 0.0472]], "relaxed_in": "r²SCAN", "starting_structure": "a calculated one from the Alexandria database"}, "ground_state": {"method": "r²SCAN", "program": "dft", "energy_above_hull_meV_per_atom": 43, "band_gap_eV": 0.0, "band_gap_with_spin_orbit_eV": 0.0, "magnetic_order": "none"}, "notes_on_the_results": {"notes": ["The valence and conduction bands overlap, by at least 0.38 eV.", "When HSE06 is made self-consistent with spin–orbit coupling, any gap is still under 0.05 eV."]}, "run_times": {"this_property": ["HSE06 single point with band energies (16 atoms, 24 k-points, bands at 6 k-points): 47 s on 32 vCPUs (Intel Xeon).", "HSE06+SOC single point with band energies (16 atoms, 24 k-points, bands at 2 k-points): 4.5 min on 16 vCPUs (AMD EPYC).", "Together these used 97 vCPU-minutes."]}}